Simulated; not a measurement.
{"formula": "Ca3RhO6", "space_group": "R-3", "property": "band gap", "method": {"name": "HSE06, without phonons or spin–orbit coupling", "program": "dft", "known_error": "In our one test on a magnet of a 4d or 5d metal HSE06's gap was about 2 eV wider than the measured one, and in 44 magnetic insulators of 3d metals it missed by 0.7 eV on average."}, "notes": ["The least direct gap is taken within one spin.", "Coordinates of k are in the reciprocal axes of the conventional cell.", "The remaining notes are on the crystal's structure and ground state.", "r²SCAN can choose the wrong magnetic order, or give one to a crystal that really has none."], "caution": "The crystal's structure or ground state is in some doubt; see the notes after the results.", "structure": {"cell": {"a": 9.345, "c": 10.866}, "sites": [["Ca", "18f", 0.0431, 0.2699, 0.2023], ["Rh", "3a", 0, 0, 0], ["Rh", "3b", 0, 0, 0.5], ["O", "18f", 0.0265, 0.1857, 0.4029], ["O", "18f", 0.0275, 0.1793, 0.896]], "relaxed_in": "r²SCAN", "starting_structure": "a calculated one from the Alexandria database"}, "values": {"band_gap_eV": 1.6, "gap_type": "between opposite spins", "valence_top_at": "zone-boundary point k = (0, 1, 0.5)", "conduction_bottom_at": "zone-boundary point k = (0, 1, 0.5)", "least_direct_gap_eV": 1.7, "least_direct_gap_at": "zone-boundary point k = (0, 1, 0.5)"}, "ground_state": {"method": "r²SCAN", "program": "dft", "energy_above_hull_meV_per_atom": 35, "band_gap_eV": 0.78, "magnetic_order": "ferrimagnetic"}, "notes_on_the_results": {"notes": ["The valence top is in the spin of the positive moments, and the conduction bottom in the other.", "The remaining notes are on the crystal's structure and ground state.", "The ground state leaves out spin–orbit coupling, which is strong on Rh, and can change or remove the moments, and with them the order and any gap."]}, "run_times": {"this_property": ["HSE06 single point with band energies (20 atoms, 32 k-points, bands at 1 k-point, spin-polarised): 50 s on 16 vCPUs (AMD EPYC)."]}}